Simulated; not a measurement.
{"formula": "MgZnS2", "space_group": "Pmc2_1", "property": "point defect", "of": {"defect": "interstitial Mg"}, "method": {"name": "r²SCAN supercell at one k-point, searched from several starting structures in PBEsol, corrected for its size, and set against HSE06's band edges", "program": "VASP 6.6.1, with our DFT code for the band edges and the permittivity, and pydefect 0.10.1 for the correction"}, "notes": ["Charges from +2 to −2 were calculated, in a supercell of 48 atoms whose images lie 10.1 Å apart. There, at one mean-value k-point, away from Γ, VASP relaxed eleven defect structures with PBEsol, and then, with r²SCAN, the best at each charge that the defect held. A relaxation stops, often at its first step in the second functional, once it is predicted to gain under 4 meV more in the first or 8 meV in the second, and that gain is counted. One that runs out of steps may have up to 50 meV left. The size correction (after Kumagai and Oba) uses a static permittivity of 7.1 to 7.6 by axis.", "The remaining notes are on the crystal's structure and ground state.", "The gap in r²SCAN is typically 20 to 30% too narrow, by our tests."], "caution": "Some of these results are doubtful; see the notes after them.", "values": {"host_band_gap_eV": 3.88, "stable_charges": null, "transition_levels": [{"charges": "+2/+1", "above_valence_band_eV": null, "below_conduction_band_eV": null}], "formation_energy_with_fermi_level_at_valence_band_top_eV": {"+2": -2.41, "+1": null}, "formation_energy_with_fermi_level_in_mid_gap_eV": 1.48, "growth_for_these_energies": {"favours_the_defect": "most", "chemical_potentials_from_elements_at_0_K_eV": {"Mg": -1.39}, "in_equilibrium_with": ["the phases into which the crystal would decompose, in its place", "elemental Zn", "solid MgS from the Materials Project", "solid ZnS from the Materials Project"]}, "opposite_growth": {"chemical_potentials_from_elements_at_0_K_eV": {"Mg": -3.35}, "in_equilibrium_with": ["the phases into which the crystal would decompose, in its place", "elemental S", "solid MgS from the Materials Project"], "adds_to_formation_energy_eV": 1.96}, "unpaired_electrons": {"+2": 0, "+1": 1}}, "structure": {"cell": {"a": 3.906, "b": 6.795, "c": 6.368}, "sites": [["Mg", "2a", 0, 0.1708, 0], ["Zn", "2b", 0.5, 0.336, 0.5], ["S", "2a", 0, 0.1737, 0.3853], ["S", "2b", 0.5, 0.3434, 0.8679]], "relaxed_in": "r²SCAN", "starting_structure": "a calculated one from the Alexandria database"}, "ground_state": {"method": "r²SCAN", "program": "our DFT code", "energy_above_hull_meV_per_atom": 26, "magnetic_order": "none"}, "notes_on_the_results": {"notes": ["Aligned by the mean electrostatic potential, HSE06's valence-band top lies 0.45 eV below r²SCAN's, and its conduction-band bottom 0.13 eV above r²SCAN's, whose gap is 3.30 eV with the supercell's settings. Unless it is said below, a deep level stays put while those edges move, so its depth changes by that edge's shift.", "At a charge of +2, it has 6 S at 2.52 to 2.75 Å, 2 Zn at 2.74 Å and 1 Mg at 2.85 Å. At a charge of −1, with one unpaired electron and 72% of the atoms' spin on two Zn and two S, it has 4 S at 2.46 to 2.50 Å and 1 Zn at 2.73 Å, and one Zn atom has moved 2.9 Å away from it. At a charge of +1 the defect has the localised electron. 43% of its orbital is on one Zn, with 32% in all on three S nearby. The Zn's 4 bonds to S, of 2.24 to 2.46 Å, lengthen by between 0.07 and 0.31 Å. The Zn moves 0.38 Å relative to those neighbours.", "At a charge of 0 it or the atoms near it can rearrange, but the best such structure that was found misses being stable by 0.41 eV where it comes nearest: it has 3 S at 2.37 to 2.54 Å and 2 Zn at 2.54 to 2.89 Å, and one S atom has moved 1.5 Å away from it.", "These energies put the crystal 26 meV per atom above its competing phases of other formulas, which is within the functional's error, so it is taken as level with them, which narrows the chemical potentials' range or fixes them. From its element at 0 K, whatever else that would form, it costs 1.39 eV less.", "The following capture's numbers are only for information, and aren't settled, since the energy of one of its two charges isn't. At a charge of −1 the defect can capture a hole from the valence-band top, which frees 2.78 eV. Its luminescence isn't settled, since with the atoms held the charge of 0 came out below its relaxed state, so these numbers are only for information. The relaxation is −0.68 eV within the cell, and −0.54 eV with the correction for its size, which would put the emission's peak at 3.32 eV. This capture is at the level (0/−1), 2.78 eV above the valence-band top and 1.11 eV below the conduction-band bottom. That isn't among the levels above, since the state at a charge of 0 misses being stable by 0.41 eV where it comes nearest. In that state, it has 3 S at 2.37 to 2.54 Å and 2 Zn at 2.54 to 2.89 Å, and one S atom has moved 1.5 Å away from it.", "At a charge of −1 the defect has more electrons than its kind usually holds. The extra electrons may be trapped on the host's atoms beside it, and no run shows whether they would be lower if trapped far away.", "At a charge of +1 the electron is loosely trapped. In our tests such ones came out up to 1.1 eV deeper than in HSE06, so that charge's energy and levels aren't settled. At a charge of 0 the search missed a lower structure, that of the next charge, so its energy and levels aren't settled. A charge more negative than 0 would be unusual for this defect, and isn't counted. Whether a charge more negative than +1 is stable isn't known, since that turns on an energy that this method can't give.", "These numbers aren't settled, and are only for information. The charges that came out stable are +2, +1 and −1. With the Fermi level at the valence-band top, the formation energy came out at 0.59 eV at a charge of +1, 4.18 eV at 0, 6.96 eV at −1 and 11.71 eV at −2. A localised carrier's energy is from an orbital of the distorted cell without it, and moves with its band edge from r²SCAN to HSE06. Counted from the valence-band top, the runs put the level (+2/+1) at 3.00 eV and the level (+1/−1) at 3.18 eV.", "With the Fermi level less than 1.20 eV above the valence-band top its energy is below zero, so it would form until it had pushed the Fermi level back.", "Only its likeliest places were calculated, so a lower one may have been missed. At a charge of −1 it has pushed one Zn so far that it may have taken that atom's site, and left that atom as the interstitial. The two may then cost less apart. Only the nearest neighbours are listed, so longer bonds may be left out. HSE06 often makes so wide a gap too narrow, by a few tenths of an eV or, in the widest, by over 2 eV, so levels may lie further from one edge or both than is given, and one just inside the true gap may be missed. The edges' error also passes into the formation energies of charged states, and of those with a shallow or localised carrier."], "on_the_method": {"known_error": "This sort of defect wasn't checked systematically, but donors' levels deeper than 0.1 eV were 0.4 eV from measured ones on average, and anion vacancies' 0.6 eV; formation energies were 0.5 eV off for Schottky and Frenkel pairs, nearly all in halides, and a like calculation of neutral oxygen vacancies was 0.8 eV off."}}, "run_times": {"this_property": ["Our DFT code, r²SCAN single point (8 atoms, 54 k-points): 7 s on 4 vCPUs (AMD EPYC).", "Our DFT code, HSE06 single point with band energies (8 atoms, 45 k-points, bands at 1 k-point): 25 s on 16 vCPUs (AMD EPYC).", "Our DFT code, r²SCAN single point with band energies (8 atoms, 128 k-points, bands at 4 k-points): 10 s on 4 vCPUs (AMD EPYC).", "Our DFT code, r²SCAN DFPT Γ-point phonons, permittivity and Born charges with their ground state (8 atoms, 54 k-points, further k-points of its own for the field's response): 44 s on 16 vCPUs (Intel Xeon).", "pydefect, finite-size charge corrections, 19 runs: 2 to 7 s each on 4 vCPUs (AMD EPYC), summing to 64 s.", "Its runs, timed or not, include those on the perfect crystal, and any on an element, but not those behind its hull of competing phases."]}}